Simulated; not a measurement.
{"formula": "TaNb2VN", "space_group": "P4/mmm", "property": "Bader charges", "method": {"name": "r²SCAN, with Bader's analysis of the density", "program": "our DFT code", "known_error": "In our tests on over 100 crystals, our DFT code's and VASP's mean charges of an element differed by 0.01 e in the median, and by about 0.3 e at most, in perchlorates, where our DFT code's match a calculation with all the electrons."}, "notes": ["A Bader charge is not an oxidation state: in a salt it's usually smaller, and in an alloy it also counts how the atoms share the space.", "Our own script averages the atoms' charges, and gives any maximum of the density on a bond between two like atoms of a non-metal or metalloid to those atoms.", "Electrons between the atoms, as in an electride, count as an atom's unless the density has a maximum there.", "The values leave out spin–orbit coupling."], "values": {"mean_charges_e": {"Ta": -0.08, "Nb": 0.58, "V": 0.76, "N": -1.82}, "mean_basin_volumes_Å3": {"Ta": 19.7, "Nb": 16.0, "V": 11.8, "N": 9.8}}, "structure": {"cell": {"a": 4.437, "c": 3.723}, "sites": [["Ta", "1a", 0, 0, 0], ["Nb", "2e", 0, 0.5, 0.5], ["V", "1c", 0.5, 0.5, 0], ["N", "1d", 0.5, 0.5, 0.5]], "relaxed_in": "r²SCAN", "starting_structure": "a calculated one from the Alexandria database"}, "ground_state": {"method": "r²SCAN", "program": "our DFT code", "energy_above_hull_meV_per_atom": 73, "magnetic_order": "none"}, "run_times": {"this_property": ["Our DFT code, r²SCAN single point with Bader charges (5 atoms, 1,152 k-points): 24 s on 4 vCPUs (Intel Xeon)."]}}